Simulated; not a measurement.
{"formula": "Mn3Cr3Te8", "space_group": "R-3m", "property": "band gap", "method": {"name": "HSE06, without phonons or spin–orbit coupling", "program": "dft", "known_error": "In our tests HSE06 and r²SCAN disagreed on which magnets are half-metals, as on Co₂MnSi and Co₂FeSi, and we have no test of one spin's gap against measurement."}, "notes": ["HSE06 exaggerates a metal's splitting of the spins, and can make a half-metal of one that really has no such gap, or no moments.", "The calculation keeps the crystal's symmetry, so it could miss a gap that needs orbitals or charges to order, or atoms to pair.", "The remaining notes are on the crystal's structure and ground state.", "r²SCAN+rVV10 can give a metal moments that are too large, or that the real one lacks, and can choose the wrong order."], "caution": "The crystal's structure or ground state is in some doubt; see the notes after the results.", "values": {"band_gap_eV": 0.0, "gap_of_one_spin_eV": 2.27}, "structure": {"cell": {"a": 8.135, "c": 19.917}, "sites": [["Mn", "3a", 0, 0, 0], ["Mn", "6c", 0, 0, 0.3753], ["Cr", "9d", 0.5, 0, 0.5], ["Te", "6c", 0, 0, 0.2399], ["Te", "18h", 0.1546, 0.8454, 0.088]], "relaxed_in": "r²SCAN+rVV10", "starting_structure": "a calculated one from the Alexandria database"}, "ground_state": {"method": "r²SCAN+rVV10", "program": "dft", "energy_above_hull_meV_per_atom": 15, "band_gap_eV": 0.0, "band_gap_with_spin_orbit_eV": 0.0, "magnetic_order": "ferromagnetic"}, "notes_on_the_results": {"notes": ["It is a half-metal in HSE06: the minority spin has a gap of 2.27 eV, with the Fermi level about 0.8 eV above the gap's lower edge.", "In r²SCAN+rVV10 it is a half-metal too.", "The remaining notes are on the crystal's structure and ground state.", "The Mn ions lie on a symmetry axis and, by a rough count from the net moment, may have their d level partly filled, and no run started from a Jahn–Teller distortion that alternates from ion to ion. So r²SCAN+rVV10 could have missed a gap that needs such a distortion, or an order of the orbitals or charges."]}, "run_times": {"this_property": ["HSE06 single point with band energies (14 atoms, 50 k-points, bands at 5 k-points, spin-polarised): 2.2 min on 16 vCPUs (AMD EPYC).", "HSE06 single point with band energies (14 atoms, 50 k-points, bands at 5 k-points, spin-polarised): 94 s on 32 vCPUs (AMD EPYC).", "PBEsol+U single point, 6 runs (14 atoms, 9 k-points, spin-polarised): 8 to 13 s each on 4 vCPUs (AMD EPYC), summing to 69 s.", "PBEsol+U search for the lowest filling of the orbitals (14 atoms, 9 k-points, spin-polarised, light settings): 2.0 min on 4 vCPUs (AMD EPYC).", "Together these used 98 vCPU-minutes."]}}